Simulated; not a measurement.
{"formula": "ThIr2Si2", "space_group": "P4/nmm", "property": "Bader charges", "method": {"name": "r²SCAN, with Bader's analysis of the density", "program": "our DFT code", "known_error": "In our tests on over 100 crystals, our DFT code's and VASP's mean charges of an element differed by 0.01 e in the median, and by about 0.3 e at most, in perchlorates, where our DFT code's match a calculation with all the electrons."}, "notes": ["Sites are numbered by element in the order of the structure's list, and are given only where an element's atoms differ by 0.05 e or more.", "A Bader charge is not an oxidation state: in a salt it's usually smaller, and in an alloy it also counts how the atoms share the space.", "Our own script averages the atoms' charges, and gives any maximum of the density on a bond between two like atoms of a non-metal or metalloid to those atoms.", "Electrons between the atoms, as in an electride, count as an atom's unless the density has a maximum there.", "The values leave out spin–orbit coupling."], "values": {"mean_charges_e": {"Th": 1.95, "Ir": -1.81, "Si": 0.84}, "charges_of_unlike_sites_e": {"Ir1": -1.43, "Ir2": -2.2}, "mean_basin_volumes_Å3": {"Th": 20.1, "Ir": 22.2, "Si": 11.1}}, "structure": {"origin_choice": 2, "cell": {"a": 4.18, "c": 9.923}, "sites": [["Th", "2c", 0.25, 0.25, 0.2567], ["Ir", "2a", 0.75, 0.25, 0], ["Ir", "2c", 0.25, 0.25, 0.6263], ["Si", "2b", 0.75, 0.25, 0.5], ["Si", "2c", 0.25, 0.25, 0.8701]], "relaxed_in": "r²SCAN", "starting_structure": "a calculated one from the Materials Project"}, "ground_state": {"method": "r²SCAN", "program": "our DFT code", "energy_above_hull_meV_per_atom": 0, "magnetic_order": "none"}, "run_times": {"this_property": ["Our DFT code, r²SCAN single point with Bader charges (10 atoms, 576 k-points): 39 s on 4 vCPUs (AMD EPYC)."]}}